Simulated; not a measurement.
{"material": "NbRh", "structure_type": "space group Pmma", "space_group": "Pmma (51)", "method": "Plane-wave PAW DFT, on a perfect, fully ordered crystal. r²SCAN, PBEsol and RPBE each relaxed it at 0 K within its space group, and searched its primitive cell for a lower electronic or magnetic state. Each keeps its own lattice. The main method is r²SCAN, whose lattice and moments any further method takes, with no such search. Spin–orbit coupling is left out unless it's named. The linearised Boltzmann equation was solved with harmonic phonons and their couplings from density-functional perturbation theory. It leaves out thermal expansion, anharmonicity, defects, and scattering by other electrons or by spins. A mean resistivity is that of the mean conductivity. A mean free path is the Fermi surface's ρλ over the resistivity, unless it's weighted by the current.", "lab_check": "This method missed its lab check. At room temperature the main method differed from the measured phonon-limited resistivities of 10 compounds by a factor of 1.6 on average (7 too low). Studies of one compound can differ by 70%. It differed from 16 less certain values, most of which include defects' resistance, by a factor of 1.9 on average (15 too low).", "conventional_cell_by_method": {"r²SCAN": {"a_A": 13.6829, "b_A": 2.8442, "c_A": 4.8262}, "PBEsol": {"a_A": 13.5926, "b_A": 2.8245, "c_A": 4.7955}, "RPBE": {"a_A": 13.8285, "b_A": 2.8754, "c_A": 4.8762}}, "primitive_cell_in_r²SCAN": {"vectors_A": [[13.6829, 0.0, 0.0], [0.0, 2.8442, 0.0], [0.0, 0.0, 4.8262]], "fractional_sites": [["Nb", 0.25, 0.0, 0.0478], ["Nb", 0.75, 0.0, 0.9522], ["Nb", 0.0846, 0.0, 0.6709], ["Nb", 0.4154, 0.0, 0.6709], ["Nb", 0.9154, 0.0, 0.3291], ["Nb", 0.5846, 0.0, 0.3291], ["Rh", 0.25, 0.5, 0.5354], ["Rh", 0.75, 0.5, 0.4646], ["Rh", 0.0827, 0.5, 0.1728], ["Rh", 0.4173, 0.5, 0.1728], ["Rh", 0.9173, 0.5, 0.8272], ["Rh", 0.5827, 0.5, 0.8272]]}, "doubts": ["Some of these results are doubtful; see the notes after them."], "by_method": {"PBEsol": {"resistivity_uohm_cm": {"295 K": {"along a": 49.2, "along b": 31.6, "along c": 25.2, "mean": 32.8}, "373 K": {"along a": 62.4, "along b": 39.6, "along c": 32.0, "mean": 41.4}, "673 K": {"along a": 114.0, "along b": 69.6, "along c": 57.9, "mean": 74.3}}, "at_295_K": {"mean_free_path_nm": {"along a": 2.25, "along b": 2.03, "along c": 2.87}, "current_weighted_mean_free_path_nm": {"along a": 2.69, "along b": 2.74, "along c": 3.27}}, "on_the_0_K_Fermi_surface": {"electron_phonon_coupling": 0.927, "transport_coupling": {"along a": 0.88, "along b": 1.17, "along c": 0.789}, "log_mean_phonon_meV": 12.3, "squared_plasma_energy_eV2": {"along a": 20.0, "along b": 36.2, "along c": 35.0}}}}, "no_result_at_295_K": {"r²SCAN": "Its harmonic phonons have imaginary modes, of up to 8.3i meV, beside which the resistivity has no converged value. With any such modes left out, the bulk's mean came to 40.1 µΩ cm at 295 K, which may be far off.", "RPBE": "Its harmonic phonons have imaginary modes, of up to 4.9i meV, beside which the resistivity has no converged value. With any such modes left out, the bulk's mean came to 41.1 µΩ cm at 295 K, which may be far off.", "r²SCAN with spin–orbit coupling": "Its harmonic phonons have imaginary modes, of up to 8.3i meV, beside which the resistivity has no converged value. With any such modes left out, the bulk's mean came to 41.4 µΩ cm at 295 K, which may be far off."}, "no_result_at_373_K": {"r²SCAN": "Its harmonic phonons have imaginary modes, of up to 7.9i meV, beside which the resistivity has no converged value. With any such modes left out, the bulk's mean came to 51.6 µΩ cm at 373 K, which may be far off.", "RPBE": "Its harmonic phonons have imaginary modes, of up to 4.4i meV, beside which the resistivity has no converged value. With any such modes left out, the bulk's mean came to 52.4 µΩ cm at 373 K, which may be far off.", "r²SCAN with spin–orbit coupling": "Its harmonic phonons have imaginary modes, of up to 8i meV, beside which the resistivity has no converged value. With any such modes left out, the bulk's mean came to 53.3 µΩ cm at 373 K, which may be far off."}, "no_result_at_673_K": {"r²SCAN": "Its harmonic phonons have imaginary modes, of up to 6.7i meV, beside which the resistivity has no converged value. With any such modes left out, the bulk's mean came to 96.4 µΩ cm at 673 K, which may be far off.", "RPBE": "Its harmonic phonons have imaginary modes, of up to 1.9i meV, beside which the resistivity has no converged value. With any such modes left out, the bulk's mean came to 95.9 µΩ cm at 673 K, which may be far off.", "r²SCAN with spin–orbit coupling": "Its harmonic phonons have imaginary modes, of up to 6.8i meV, beside which the resistivity has no converged value. With any such modes left out, the bulk's mean came to 99.6 µΩ cm at 673 K, which may be far off."}, "mean_resistivity_at_295_K": {"over_copper's_in_the_same_functional": {"PBEsol": 20.2}}, "notes_on_the_results": {"doubts": ["Its lattice has imaginary harmonic phonons at 295 K in r²SCAN, RPBE and r²SCAN with spin–orbit coupling, of up to 8.3i meV. Whether the real crystal keeps this structure wasn't calculated.", "By 673 K its mean free path is as short as 1 nm, or a few atomic spacings, where the Boltzmann equation is unreliable."]}, "run_times": ["r²SCAN relaxation of the crystal, with a search for lower electronic states, in the DFT code (12 atoms): 354 s on 32 vCPUs (AMD EPYC 9755).", "PBEsol relaxation of the crystal, with a search for lower electronic states, in the DFT code (12 atoms): 225 s on 32 vCPUs (AMD EPYC 9755).", "RPBE relaxation of the crystal, with a search for lower electronic states, in the DFT code (12 atoms): 178 s on 32 vCPUs (AMD EPYC 9755).", "r²SCAN phonons and phonon-limited resistivity, in the DFT code, 2 runs (12 atoms): 242 to 1,050 s each on one H100.", "PBEsol phonons and phonon-limited resistivity, in the DFT code (12 atoms): 7,783 s on 32 vCPUs (Intel Xeon).", "RPBE phonons and phonon-limited resistivity, in the DFT code (12 atoms): 243 s on one H100.", "r²SCAN with spin–orbit coupling phonons and phonon-limited resistivity, in the DFT code, in which at least one calculation stopped for want of memory, 2 runs: 11,269 to 13,038 s each on 32 vCPUs (AMD EPYC).", "r²SCAN with spin–orbit coupling phonons and phonon-limited resistivity, in the DFT code, 2 runs (12 atoms): 875 to 1,094 s each on one H100.", "r²SCAN phonons and phonon-limited resistivity, in the DFT code (12 atoms): 4,739 s on 32 vCPUs (Intel Xeon).", "PBEsol phonons and phonon-limited resistivity, in the DFT code (12 atoms): 238 s on one H100.", "RPBE phonons and phonon-limited resistivity, in the DFT code (12 atoms): 6,408 s on 32 vCPUs (AMD EPYC 9755)."]}